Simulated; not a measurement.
{"formula": "Ti3Co5B2", "space_group": "P4/mbm", "property": "orbital make-up of the electronic states", "method": {"name": "r²SCAN, with Löwdin's projections of the states", "program": "our DFT code", "known_error": "In our tests on 61 crystals, our DFT code and VASP agreed within 0.05 eV on a centre and 1 point on a share nine times in ten, but another choice of orbitals often changes a share by 10 to 60% of itself, and typically moves a centre by 0.1 eV, or by 0.3 for an early metal's d and 0.7 for a metal's p."}, "notes": ["Our DFT code projects the states on free atoms' orbitals, made orthogonal by Löwdin's method, and our own script averages over energy, so counts and shares are approximate.", "A shell's centre is the mean energy of the middle 80% of its filled states, over all its element's atoms, and its marks are the means around their 10% and 90% points. Its count includes its share of the bonds, so a formally empty shell has one too.", "Energies are from the Fermi level, and states are counted down to −12 eV, or −17 for Ti 3d and B 2p. A shell may have gaps between its marks, so its centre is a mean and needn't be a level. Weight in a distant band can pull a mark far out, and the centre too.", "Densities of states are of both spins, and are converged to about 5%, except beside narrow peaks and in dips. Those at the Fermi level are averaged over about 0.1 eV, so beside a steep edge they take in its tail.", "The rest of the states lies in shells that aren't named, such as most elements' outer s, or in no orbital, as between the atoms. Most metals' empty p shells aren't projected on, so their neighbours' counts and shares take in part of that weight.", "The remaining notes are on the crystal's structure and ground state.", "r²SCAN puts the magnetic metals Cr, Fe and Co too low in energy beside many of their compounds, so one that has been made can seem unstable, most of all where that element is among its competing phases.", "r²SCAN can give a metal moments that are too large, or that the real one lacks, and can choose the wrong order."], "caution": "The crystal's structure or ground state is in some doubt; see the notes after the results.", "values": {"filled_shells": {"Ti 3d": {"electrons_per_atom": 2.9, "centre_eV": -2.5, "lower_mark_eV": -4.8, "upper_mark_eV": -0.7}, "Co 3d": {"electrons_per_atom": 7.8, "centre_eV": -2.62, "lower_mark_eV": -4.6, "upper_mark_eV": -1.2}, "B 2p": {"electrons_per_atom": 2.8, "centre_eV": -4.55, "lower_mark_eV": -6.7, "upper_mark_eV": -1.6}}, "states_at_the_fermi_level_per_eV_per_atom": 0.37, "mean_states_per_eV_per_atom_in_ranges_from_the_fermi_level": {"−1.5 to 0 eV": 0.67, "−0.3 to 0 eV": 0.4, "0 to 0.3 eV": 0.63, "0 to 1.5 eV": 0.93}, "shares_at_the_fermi_level_percent": {"Ti 3d": 46, "Co 3d": 37, "B 2p": 7, "the rest": 9}, "states_at_the_fermi_level_per_eV_per_atom_of_its_element": {"Ti 3d": 0.58, "Co 3d": 0.28, "B 2p": 0.14}}, "structure": {"cell": {"a": 8.576, "c": 2.943}, "sites": [["Ti", "2a", 0, 0, 0], ["Ti", "4g", 0.1749, 0.6749, 0], ["Co", "2c", 0, 0.5, 0.5], ["Co", "8j", 0.0692, 0.2201, 0.5], ["B", "4g", 0.3784, 0.8784, 0]], "relaxed_in": "r²SCAN", "starting_structure": "a measured one from the Crystallography Open Database"}, "ground_state": {"method": "r²SCAN", "program": "our DFT code", "energy_above_hull_meV_per_atom": 15, "magnetic_order": "antiferromagnetic"}, "notes_on_the_results": {"notes": ["Within 1.5 eV of the Fermi level the density of states, per eV and atom and averaged over about 0.1 eV, is highest (1.63) at the lower end of that range. Within 1.5 eV of the Fermi level it is lowest (0.29) at −0.65 eV.", "The remaining notes are on the crystal's structure and ground state.", "In its magnetic order, a distortion strains the crystal by up to 1.0% and shifts atoms by up to 0.02 Å, which is averaged out in the structure that is given."]}, "run_times": {"this_property": ["Our DFT code, r²SCAN single point with density of states (40 atoms, 108 k-points, 792-point k-mesh for the density of states, spin-polarised): 5.2 min on 16 vCPUs (AMD EPYC)."]}}